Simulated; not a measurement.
{"formula": "La2W2Si2C", "space_group": "C2/m", "property": "orbital make-up of the electronic states", "method": {"name": "r²SCAN, with Löwdin's projections of the states", "program": "our DFT code", "known_error": "In our tests on 61 crystals, our DFT code and VASP agreed within 0.05 eV on a centre and 1 point on a share nine times in ten, but another choice of orbitals often changes a share by 10 to 60% of itself, and typically moves a centre by 0.1 eV, or by 0.3 for an early metal's d and 0.7 for a metal's p."}, "notes": ["Our DFT code projects the states on free atoms' orbitals, made orthogonal by Löwdin's method, and our own script averages over energy, so counts and shares are approximate.", "A shell's centre is the mean energy of the middle 80% of its filled states, over all its element's atoms, and its marks are the means around their 10% and 90% points. Its count includes its share of the bonds, so a formally empty shell has one too.", "Energies are from the Fermi level, and states are counted down to −12 eV, or −17 for La 5d, W 5d, Si 3p and C 2p. A shell may have gaps between its marks, so its centre is a mean and needn't be a level. Weight in a distant band can pull a mark far out, and the centre too.", "Densities of states are of both spins, and are converged to about 5%, except beside narrow peaks and in dips. Those at the Fermi level are averaged over about 0.1 eV, so beside a steep edge they take in its tail.", "The rest of the states lies in shells that aren't named, such as most elements' outer s, or in no orbital, as between the atoms. Most metals' empty p shells aren't projected on, so their neighbours' counts and shares take in part of that weight.", "The d shell of La is wide enough to take in part of the neighbours' states, so its weight in the filled states and at the Fermi level can be too high.", "The f shell of La is empty in the free atom, so its count is mixed in from other states, and its weight in the filled states and at the Fermi level depends much on the projection.", "These states are calculated without spin–orbit coupling, which would split W 5d."], "structure": {"cell": {"a": 11.303, "b": 3.997, "c": 7.497, "beta": 126.32}, "sites": [["La", "4i", 0.4217, 0, 0.6953], ["W", "4i", 0.2053, 0, 0.0752], ["Si", "4i", 0.1382, 0, 0.6827], ["C", "2a", 0, 0, 0]], "relaxed_in": "r²SCAN", "starting_structure": "a calculated one from the Alexandria database"}, "values": {"filled_shells": {"La 5d": {"electrons_per_atom": 2.2, "centre_eV": null, "lower_mark_eV": null, "upper_mark_eV": -0.5}, "La 4f": {"electrons_per_atom": 0.2, "centre_eV": -1.98, "lower_mark_eV": -5.6, "upper_mark_eV": -0.3}, "W 5d": {"electrons_per_atom": 4.9, "centre_eV": -2.63, "lower_mark_eV": -5.8, "upper_mark_eV": -0.7}, "Si 3p": {"electrons_per_atom": 2.9, "centre_eV": -3.0, "lower_mark_eV": -5.9, "upper_mark_eV": -1.2}, "C 2p": {"electrons_per_atom": 3.2, "centre_eV": -3.24, "lower_mark_eV": -4.8, "upper_mark_eV": -1.4}}, "states_at_the_fermi_level_per_eV_per_atom": 0.25, "mean_states_per_eV_per_atom_in_ranges_from_the_fermi_level": {"−1.5 to 0 eV": 0.55, "−0.3 to 0 eV": 0.31, "0 to 0.3 eV": 0.26, "0 to 1.5 eV": 0.57}, "shares_at_the_fermi_level_percent": {"W 5d": 48, "La 5d": 31, "Si 3p": 7, "La 4f": 5, "C 2p": 2, "the rest": 7}, "states_at_the_fermi_level_per_eV_per_atom_of_its_element": {"La 5d": 0.27, "La 4f": 0.039, "W 5d": 0.41, "Si 3p": 0.06, "C 2p": 0.039}}, "ground_state": {"method": "r²SCAN", "program": "our DFT code", "energy_above_hull_meV_per_atom": 12, "magnetic_order": "none"}, "notes_on_the_results": {"notes": ["Part of La 5d lies far down, among the s bands, which pull its lower mark down to −8.2 eV, and can pull its centre too, which comes out at −2.66 eV, so neither is given as a value.", "Within 1.5 eV of the Fermi level the density of states, per eV and atom and averaged over about 0.1 eV, is highest (0.81) at +1.15 eV. Within 1.5 eV of the Fermi level it is lowest (0.24) at +0.10 eV."]}, "run_times": {"this_property": ["Our DFT code, r²SCAN single point with density of states (7 atoms, 10×10×10 k-mesh, 19×19×19 k-mesh for the density of states): 59 s on 16 vCPUs (AMD EPYC)."]}}